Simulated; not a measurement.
{"formula": "Ba2MgPt2", "space_group": "Immm", "property": "plasma frequency and Fermi velocity", "method": {"name": "r²SCAN", "program": "The DFT code and BoltzTraP2 26.3.1", "known_error": "In our tests on 28 metals, its plasma frequencies missed the measured ones by 13% in the median and were mostly too high, most of all in the magnets Fe and FeSn, at 1.7 and 2.6 times the measured."}, "notes": ["BoltzTraP2 interpolated the bands from 298 irreducible k-points. The sums over the Fermi surface are at 300 K, without spin–orbit coupling. The plasma frequency is Drude's, unscreened. All electrons are taken to have one mean free path λ, which isn't calculated. Correlations that make electrons heavier are left out."], "structure": {"cell": {"a": 4.536, "b": 6.123, "c": 9.893}, "sites": [["Ba", "4i", 0, 0, 0.3093], ["Mg", "2b", 0, 0.5, 0.5], ["Pt", "4g", 0, 0.2409, 0]], "relaxed_in": "r²SCAN", "starting_structure": "a calculated one from the Alexandria database"}, "values": {"plasma_frequency_eV": 3.96, "rms_fermi_velocity_1e5_m_per_s": 5.28, "resistivity_times_mean_free_path_1e-16_ohm_m2": 17.7, "lowest_plasma_frequency_eV": 3.28, "highest_plasma_frequency_eV": 4.26, "resistivity_times_mean_free_path_along_best_axis_1e-16_ohm_m2": 15.9, "resistivity_times_mean_free_path_along_worst_axis_1e-16_ohm_m2": 22.2}, "ground_state": {"method": "r²SCAN", "program": "dft", "energy_above_hull_meV_per_atom": 82, "magnetic_order": "none"}, "notes_on_the_results": {"notes": ["The plasma frequency is 4.26 eV along a, 4.26 along b and 3.28 along c, with a root mean square of 3.96. On their own k-mesh, these sums have 0.59 states per eV and atom at the Fermi level.", "The resistivity times λ is 15.9 × 10⁻¹⁶ Ω m² along a, 16.2 along b and 22.2 along c, with a harmonic mean of 17.7."]}, "run_times": {"this_property": ["r²SCAN single point with band energies (5 atoms, 320 k-points, bands at 102 k-points): 21 s on 4 vCPUs (AMD EPYC).", "r²SCAN single point with band energies, 2 runs (5 atoms, 320 k-points): 8 s (bands at 298 k-points) and 9 s (bands at 320 k-points) on 16 vCPUs (AMD EPYC).", "BoltzTraP2, band interpolation and Boltzmann transport, 2 runs (5 atoms, 4 bands): 6 s (102 irreducible k-points) and 6 s (298 irreducible k-points) on 4 vCPUs (AMD EPYC).", "Together these used 6.7 vCPU-minutes."]}}